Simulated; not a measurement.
{"formula": "TlBiW2O8", "space_group": "C2/c", "property": "orbital make-up of the electronic states", "method": {"name": "r²SCAN, with Löwdin's projections of the states", "program": "our DFT code", "known_error": "In our tests on 61 crystals, our DFT code and VASP agreed within 0.05 eV on a centre and 1 point on a share nine times in ten, but another choice of orbitals often changes a share by 10 to 60% of itself, and typically moves a centre by 0.1 eV, or by 0.3 for an early metal's d and 0.7 for a metal's p."}, "notes": ["Our DFT code projects the states on free atoms' orbitals, made orthogonal by Löwdin's method, and our own script averages over energy, so counts and shares are approximate.", "A shell's centre is the mean energy of the middle 80% of its filled states, over all its element's atoms, and its marks are the means around their 10% and 90% points. Its count includes its share of the bonds, so a formally empty shell has one too.", "What a shell has below the lowest energy that is counted, as in the 2s bands of N, O and F, is left out, so its count can be short.", "Energies are from the valence-band top, and states are counted down to −12 eV, or −17 for Tl 6s and Bi 6s. A shell may have gaps between its marks, so its centre is a mean and needn't be a level. Weight in a distant band can pull a mark far out, and the centre too.", "The shares of the highest filled and the lowest empty state are means over any states that are degenerate with them. Those within 0.3 eV can differ, since a flatter band nearby can outweigh that state.", "The rest of the states lies in shells that aren't named, such as most elements' outer s, or in no orbital, as between the atoms. Most metals' empty p shells aren't projected on, so their neighbours' counts and shares take in part of that weight.", "These states are calculated without spin–orbit coupling, which would split Bi 6p, Tl 6p and W 5d.", "The remaining notes are on the crystal's structure and ground state.", "With spin–orbit coupling a gap in r²SCAN is usually too narrow, so it needn't be nearer the real one than the gap without."], "values": {"filled_shells": {"Tl 6s": {"electrons_per_atom": 1.9, "centre_eV": -2.47, "lower_mark_eV": -5.4, "upper_mark_eV": -0.7}, "Tl 6p": {"electrons_per_atom": 0.5, "centre_eV": -3.35, "lower_mark_eV": -5.8, "upper_mark_eV": -1.3}, "Bi 6s": {"electrons_per_atom": 1.8, "centre_eV": -7.86, "lower_mark_eV": -9.7, "upper_mark_eV": -0.6}, "Bi 6p": {"electrons_per_atom": 1.1, "centre_eV": -4.33, "lower_mark_eV": -5.9, "upper_mark_eV": -1.9}, "W 5d": {"electrons_per_atom": 3.1, "centre_eV": -4.45, "lower_mark_eV": -5.9, "upper_mark_eV": -2.2}, "O 2p": {"electrons_per_atom": 4.8, "centre_eV": -2.81, "lower_mark_eV": -5.5, "upper_mark_eV": -1.0}}, "shares_within_0.3_eV_of_the_valence_band_top_percent": {"O 2p": 76, "Bi 6s": 15, "W 5d": 3, "Tl 6s": 1, "the rest": 3}, "shares_within_0.3_eV_of_the_conduction_band_bottom_percent": {"W 5d": 59, "O 2p": 20, "Bi 6p": 11, "Tl 6p": 5, "the rest": 5}, "shares_of_the_highest_filled_state_percent": {"O 2p": 78, "Bi 6s": 16, "W 5d": 2, "the rest": 3}, "shares_of_the_lowest_empty_state_percent": {"W 5d": 58, "O 2p": 16, "Bi 6p": 14, "Tl 6p": 6, "the rest": 5}}, "structure": {"cell": {"a": 10.852, "b": 10.708, "c": 7.619, "beta": 130.9}, "sites": [["Tl", "4e", 0, 0.2087, 0.25], ["Bi", "4e", 0, 0.7779, 0.25], ["W", "8f", 0.194, 0.4993, 0.7315], ["O", "8f", 0.0218, 0.3948, 0.9737], ["O", "8f", 0.1317, 0.0803, 0.6904], ["O", "8f", 0.1889, 0.4323, 0.4404], ["O", "8f", 0.2256, 0.1545, 0.1348]], "relaxed_in": "r²SCAN", "starting_structure": "a calculated one from the Materials Project"}, "ground_state": {"method": "r²SCAN", "program": "our DFT code", "energy_above_hull_meV_per_atom": 0, "magnetic_order": "none"}, "notes_on_the_results": {"notes": ["The remaining notes are on the crystal's structure and ground state.", "Without spin–orbit coupling, a wide gap in r²SCAN of an oxide of Bi is typically within about 10% of the measured edge of absorption."]}, "run_times": {"this_property": ["Our DFT code, r²SCAN single point with density of states (24 atoms, 80 k-points, 810-point k-mesh for the density of states): 83 s on 16 vCPUs (Intel Xeon)."]}}